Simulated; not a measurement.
{"what": "The passage of one H₂O molecule from the gas through monolayer 1H-MoS₂ with a vacancy of one Mo and all its six S neighbours.", "series": ["Gases through monolayer 1H-MoS₂ with a vacancy of one Mo and all its six S neighbours (the gas changes)", "H₂O through openings in monolayer 1H-MoS₂ (the opening changes)", "H₂O through sheets with a vacancy of one metal and all its six chalcogen neighbours (the sheet changes)"], "method": "Plane-wave PAW DFT in VASP 6.6.1, with Gaussian smearing of 0.01 eV, and a correction of the energy for the cell's dipole. Structures, and every value that names no other method, are from r²SCAN+rVV10 on Γ alone, at its own lattice constant. Structures, paths and vibrations are on quicker settings (450 eV, coarser grids and softer datasets), and the values under energies are single points at 500 eV. At each minimum and top the next lower total moment was tried too. So was the next higher, if the free guest and the empty sheet have that much, if moments were opposed, or if the gap for turning a spin was under 1.2 eV. Where a low-lying state had two or more unpaired electrons on separate atoms, one start with those opposed was tried as well. The values of HSE06+D3(BJ), rev-vdW-DF2, RPBE+D3(0) are single points at those structures, from r²SCAN+rVV10's lowest spin state and any of another total within 0.4 eV, and not their own minima or saddles. D3 is added by the library dftd3, with no three-body term. Each value under energies includes the change that r²SCAN+rVV10 gave on a shifted 2×2 k-mesh. The periodic cell is neutral, with one guest, and the sheet free-standing, with no substrate or field. Spin is collinear, with no spin–orbit coupling. Energies are static, with no zero-point or thermal terms, except where they say so.", "search": "The learned potential PET-MAD-S 1.6 proposed the structures. It relaxed the gas from 36 random places and turns within the sheet, each at a fixed height and within 3.4 Å of the defect's middle, and from ten above it. From 6 of the lowest of those in which the gas and the sheet stayed whole, it pulled the gas out to both sides, which gave 6 whole ways through. r²SCAN+rVV10 followed the lowest from end to end, by our own optimiser: each image was relaxed across the path, with a spring to its proposed place, and the saddles of any highest humps were then converged with no spring. A saddle's order was tested only in the gas's own vibrations. Minima were relaxed in r²SCAN+rVV10 with every atom free and the cell fixed. No way was tried on which the gas comes out in pieces or changes atoms with the sheet, and reactions weren't searched for, so a lower route or minimum may exist.", "lab_check": "This kind missed four of its five marks against measurements, in r²SCAN+rVV10, one of them only for want of two rates. The barriers out of bilayer silica's cage for Ar, Kr and Xe are 1% under, 11% over and 22% over those that we infer from release temperatures on Ru (Zhong et al., Adv. Funct. Mater. 29, 1806583), so their rise from Ar to Xe is 57% too steep. Ten wells on graphene are 19% deeper in all than values scaled from graphite's, and neon's twice as deep. Three wells' heights are within 4%. Of twelve measured limits on rates through perfect sheets, ten are met, and for two we have no rate. We found no measured barrier for a known vacancy, boundary or hole, so those are unchecked.", "known_errors": "The search can miss a lower path or minimum. Eight random cases were searched again, harder and from another seed: seven gave the same within 2 meV, and one a top 16% higher. In cells 1.8 times as large, three cases on graphene and h-BN had tops and wells within 7%. The other functionals are at the main one's lattice constant, so part of their spread is strain. In graphene and h-BN, RPBE gains about 0.8 eV for each Å by which the sheet's bonds lengthen in all, which can be most of a low barrier, and rev-vdW-DF2 a third of that. On the chalcogenides that turns the relaxations' noise into up to 0.01 eV, or all of helium's well. ", "definitions": "Energies count from the free, relaxed gas and the empty sheet, unless they say otherwise. The path runs from above the sheet to below it. A height is that of the gas's centre of mass over the sheet's middle plane, as that lies about the opening. A well is a minimum in which the gas is whole, and none of its atoms lies within 1.2 times their covalent radii's sum of one of the sheet's. A minimum that fails that test counts as bonded, but for a noble gas's. The energy that is simply called the well's is that of the lowest before the path's first hump, or where the faces are alike, of any deeper one after its last, whose mirror image would come first. One within the opening is any between the first and last humps, and can lie outside the sheet. The contacts are the shortest, and the tightest for the atoms' covalent radii, and needn't be whole shells. An element's widening is the mean move, away from the gas and within the sheet's plane, of its atom that is nearest to the gas and any up to 0.3 Å further. A tilt is the angle of the line from its O to the mean of its H from the upward normal.", "doubts": ["Some of these results are doubtful; see the notes after them."], "empty_sheet": {"cell": "Mo26S48", "lattice_constant_A": 3.176, "faces_are_alike": true, "widest_straight_channel_radius_to_the_nuclei_A": 3.09, "cell_moment_muB": {"r²SCAN+rVV10": 6.0, "HSE06+D3(BJ)": 6.0, "rev-vdW-DF2": 6.0, "RPBE+D3(0)": 6.0}, "largest_opposed_moments_in_the_atoms'_spheres_muB": {"HSE06+D3(BJ)": [1.12, -0.21]}, "gap_between_the_cells_levels_at_Γ_eV": {"r²SCAN+rVV10": 0.27, "HSE06+D3(BJ)": 0.69}, "about": "It was relaxed from the lowest form that an earlier search, in our DFT code, had found from starts near the plain cut. One whose atoms have hopped to other sites could be lower.", "largest_move_as_the_opening_relaxed_A": 0.31}, "free_gas": {"bonds_A": ["O–H 0.964", "O–H 0.964"], "moment_muB": 0}, "outcome": "In r²SCAN+rVV10 the top lies under the free gas, so it's a barrier only to a molecule that has settled in a well. In r²SCAN+rVV10 the cell's moment at the top isn't that of the empty sheet and the free gas, so the top and any rate assume that the spin changes freely on the way. The gas bonds to the opening on its way, so it may stay there, and block it or react further, instead of passing. The search met a minimum in which the gas has broken, 3.43 eV under the free gas in r²SCAN+rVV10, which includes any change in the sheet's own form. The barrier to that wasn't calculated.", "energies": {"top_over_the_free_gas_eV": {"r²SCAN+rVV10": -1.1, "HSE06+D3(BJ)": -1.21, "rev-vdW-DF2": -1.1, "RPBE+D3(0)": -0.8}, "bonded_minimum_over_the_free_gas_eV": {"r²SCAN+rVV10": -3.43, "HSE06+D3(BJ)": -3.59, "rev-vdW-DF2": -3.47, "RPBE+D3(0)": -3.07}}, "agreement": {"top_over_the_free_gas": "The 4 functionals span 0.41 eV (37% of r²SCAN+rVV10's value), and agree on the sign."}, "the_gas's_vibrations_per_cm": {"about": "Harmonic, with the sheet held still, and negative where imaginary. Those under about 100 are within the noise.", "free": [1612, 3812, 3924], "at_the_top": [273, 293, 517, 592, 599, 1575, 3080, 3671], "along_the_path": -119}, "what_zero_point_energy_would_add_to_the_top_eV": 0.078, "bonded_minimum": {"height_A": 0.31, "from_the_axis_A": 1.24, "tilt_degrees": 106, "own_bonds_A": ["O–H 0.984", "O–H 3.082"], "closest_contacts_A": ["O to Mo 2.02", "O to Mo 2.02", "H to Mo 1.86", "H to Mo 1.87"], "bader_charge_e": -1.04, "largest_move_of_a_sheet_atom_A": 0.22, "cell_moment_muB": {"r²SCAN+rVV10": 2.0, "HSE06+D3(BJ)": 0.0, "rev-vdW-DF2": 2.0, "RPBE+D3(0)": 2.0}, "largest_opposed_moments_in_the_atoms'_spheres_muB": {"r²SCAN+rVV10": [0.52, -0.1], "HSE06+D3(BJ)": [0.53, -0.64]}, "gap_between_the_cells_levels_at_Γ_eV": {"r²SCAN+rVV10": 0.33, "HSE06+D3(BJ)": 0.77}}, "top_of_the_path": {"height_A": 0.96, "from_the_axis_A": 1.18, "tilt_degrees": 61, "own_bonds_A": ["O–H 1.001", "O–H 0.976"], "closest_contacts_A": ["O to Mo 2.29", "O to Mo 2.29"], "bader_charge_e": -0.04, "widening_A": {"Mo": 0.04}, "largest_move_of_a_sheet_atom_A": 0.12, "cell_moment_muB": 0, "largest_opposed_moments_in_the_atoms'_spheres_muB": {"r²SCAN+rVV10": [0.86, -0.86], "HSE06+D3(BJ)": [1.19, -1.19], "rev-vdW-DF2": [0.39, -0.39], "RPBE+D3(0)": [0.41, -0.41]}, "gap_between_the_cells_levels_at_Γ_eV": {"r²SCAN+rVV10": 0.39, "HSE06+D3(BJ)": 0.9}, "energy_of_deforming_the_sheet_alone_eV": 0.1}, "path": {"about": "In r²SCAN+rVV10 on the quicker settings and the coarser mesh, with the smearing's entropy. Here energies count from the first image, in which the gas is already near the sheet. The images include the saddles that were climbed. The others are only roughly relaxed, on springs, and can lie a few per cent over those. Of two humps that mirror each other only one was climbed. ", "images_height_A": [5.09, 4.76, 4.43, 4.09, 3.72, 3.38, 3.09, 2.78, 2.45, 2.17, 1.84, 1.62, 1.43, 1.22, 1.0, 0.96, 0.59, 0.3, 0.11, -0.12, -0.41, -0.68, -0.92, -1.17, -1.41, -1.6, -1.84, -2.16, -2.45, -2.77, -3.07, -3.37, -3.72, -4.06, -4.42, -4.76, -5.1], "images_eV": [0.0, -0.03, -0.06, -0.1, -0.14, -0.17, -0.2, -0.24, -0.48, -0.82, -1.11, -1.21, -1.27, -1.29, -1.26, -1.09, -1.16, -1.2, -1.21, -1.23, -1.19, -1.11, -1.23, -1.27, -1.28, -1.22, -1.11, -0.81, -0.47, -0.25, -0.2, -0.18, -0.14, -0.1, -0.06, -0.02, 0.0], "images_tilt_degrees": [93, 93, 93, 91, 78, 75, 70, 58, 42, 23, 20, 29, 41, 50, 59, 61, 68, 76, 86, 98, 108, 113, 119, 127, 135, 149, 156, 151, 129, 113, 110, 104, 93, 90, 79, 77, 76], "images_cell_moment_muB": [6.0, 6.0, 6.0, 6.0, 6.0, 6.0, 6.0, 4.0, 4.0, 4.0, 4.0, 4.0, 4.0, 2.0, 2.0, 0.0, 0.0, 2.0, 2.0, 0.0, 0.0, 0.0, 2.0, 4.0, 4.0, 4.0, 4.0, 4.0, 4.0, 6.0, 6.0, 6.0, 6.0, 6.0, 6.0, 6.0, 6.0], "saddles": [{"height_A": 0.96, "eV": -1.09}]}, "structures": {"about": "Cartesian positions in Å, from r²SCAN+rVV10, of the guest and then of 24 of the sheet's atoms about its way.", "cell": [[14.29, 8.25, 0.0], [-14.29, 8.25, 0.0], [0.0, 0.0, 17.0]], "empty": ["Mo 3.09 -0.19 0.00", "S 4.69 -0.92 -1.57", "Mo -4.65 2.69 0.00", "S -2.93 1.67 1.52", "S -2.93 1.67 -1.52", "Mo -1.40 2.75 0.00", "S -1.55 4.52 1.56", "S -1.55 4.52 -1.56", "Mo 1.40 2.75 0.00", "S 2.93 1.67 1.52", "S 2.93 1.67 -1.52", "Mo 0.00 -5.37 0.00", "Mo -1.74 -2.59 0.00", "S 0.00 -3.36 1.51", "S 0.00 -3.36 -1.51", "Mo 1.74 -2.59 0.00", "S 3.16 -3.60 1.58", "S 3.16 -3.60 -1.58", "Mo -4.77 -2.74 0.00", "S -3.16 -3.60 1.58", "S -3.16 -3.60 -1.58", "S -4.69 -0.92 1.57", "S -4.69 -0.92 -1.57", "Mo -3.09 -0.19 0.00"], "bonded_minimum": ["O -0.01 1.42 0.37", "H 0.03 0.45 0.52", "H -1.69 -0.88 -0.81", "Mo 3.13 -0.12 0.01", "S 4.72 -0.92 -1.56", "Mo -4.72 2.71 -0.01", "S -3.09 1.71 1.57", "S -3.09 1.73 -1.58", "Mo -1.58 2.63 -0.01", "S -1.59 4.46 1.53", "S -1.58 4.48 -1.55", "Mo 1.57 2.64 0.00", "S 3.07 1.68 1.56", "S 3.06 1.69 -1.57", "Mo 0.00 -5.38 0.01", "Mo -1.63 -2.56 0.02", "S 0.02 -3.39 1.55", "S 0.02 -3.38 -1.51", "Mo 1.66 -2.53 0.02", "S 3.12 -3.58 1.56", "S 3.11 -3.58 -1.54", "Mo -4.74 -2.73 0.00", "S -3.11 -3.58 1.57", "S -3.10 -3.58 -1.54", "S -4.72 -0.92 1.56", "S -4.72 -0.91 -1.56", "Mo -3.15 -0.07 0.00"], "top_of_the_path": ["O -1.08 -0.62 0.93", "H -0.28 -0.16 0.54", "H -0.98 -0.56 1.90", "Mo 3.07 -0.20 0.00", "S 4.68 -0.91 -1.57", "Mo -4.67 2.70 0.00", "S -2.96 1.78 1.54", "S -2.91 1.71 -1.52", "Mo -1.40 2.81 -0.02", "S -1.54 4.55 1.56", "S -1.55 4.55 -1.59", "Mo 1.36 2.76 0.00", "S 2.92 1.68 1.51", "S 2.92 1.69 -1.51", "Mo 0.00 -5.40 0.00", "Mo -1.68 -2.64 0.05", "S 0.06 -3.45 1.54", "S 0.02 -3.38 -1.52", "Mo 1.73 -2.62 -0.02", "S 3.17 -3.61 1.56", "S 3.17 -3.61 -1.59", "Mo -4.75 -2.74 0.04", "S -3.15 -3.63 1.61", "S -3.15 -3.58 -1.55", "S -4.71 -0.91 1.61", "S -4.68 -0.94 -1.55", "Mo -3.13 -0.14 0.05"]}, "notes_on_the_results": {"doubts": ["1 of the proposed minima didn't relax in DFT, and could be lower."]}, "run_times": ["r²SCAN+rVV10 relaxations of the perfect sheet's unit in VASP, at eight lattice constants (3 atoms): 1,317 s on 8 vCPUs (AMD EPYC).", "r²SCAN+rVV10 relaxation in VASP, with any trials of other spin states, 6 runs (74 to 77 atoms): 5,952 to 23,777 s each on 32 vCPUs (AMD EPYC, Intel Xeon).", "r²SCAN+rVV10 relaxation in VASP, with any trials of other spin states (3 atoms): 185 s on 8 vCPUs (AMD EPYC).", "a search for resting places and paths, by the learned potential PET-MAD-S 1.6 (77 atoms): 704 s on 8 vCPUs (Intel Xeon).", "r²SCAN+rVV10 relaxation of one image across its path, in VASP, 89 runs (77 atoms): 1,384 to 13,697 s each on 16 vCPUs (AMD EPYC, Intel Xeon).", "r²SCAN+rVV10 search for a saddle in VASP, with the guest's vibrations and any trials of other spin states there, 5 runs (77 atoms): 10,724 to 25,985 s each on 32 vCPUs (AMD EPYC, Intel Xeon).", "single points in VASP, with any trials of other spin states, by r²SCAN+rVV10, rev-vdW-DF2, RPBE+D3(0), 3 runs (74 to 77 atoms): 15,168 to 23,780 s each on 16 vCPUs (AMD EPYC).", "single points in VASP, with any trials of other spin states, by r²SCAN+rVV10, HSE06+D3(BJ), 3 runs (74 to 77 atoms): 24,671 to 31,167 s each on 32 vCPUs (AMD EPYC).", "single points in VASP, with any trials of other spin states, by r²SCAN+rVV10 (74 atoms): 11,043 s on 16 vCPUs (AMD EPYC).", "the guest's vibrations by finite differences, in r²SCAN+rVV10, in VASP (3 atoms): 719 s on 8 vCPUs (AMD EPYC).", "single points in VASP, with any trials of other spin states, by r²SCAN+rVV10, rev-vdW-DF2, RPBE+D3(0) (3 atoms): 275 s on 8 vCPUs (AMD EPYC).", "single points in VASP, with any trials of other spin states, by r²SCAN+rVV10, HSE06+D3(BJ) (3 atoms): 217 s on 8 vCPUs (Intel Xeon).", "single points in VASP, with any trials of other spin states, by r²SCAN+rVV10 (3 atoms): 125 s on 8 vCPUs (AMD EPYC)."]}